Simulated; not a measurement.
{"formula": "MoIr3", "space_group": "P6_3/mmc", "property": "vacancy", "of": {"defect": "Ir vacancy", "charge": 0}, "method": {"name": "r²SCAN supercell, relaxed in a fixed cell", "program": "dft", "known_error": "In 25 pure metals the vacancy's energy was 0.3 eV from the measured one on average and up to 1.1 eV off; no alloy or metallic compound was checked, and of magnetic compounds only two oxides, whose O vacancies were 0.3 and 0.9 eV too high."}, "notes": ["It is in a supercell of 48 atoms that repeats every 9.5 Å.", "In the compound the chemical potential of Ir is at most its element's, and wherever it is lower, the vacancy costs less by as much.", "The values leave out spin–orbit coupling."], "structure": {"cell": {"a": 5.502, "c": 4.387}, "sites": [["Mo", "2c", "1/3", "2/3", 0.25], ["Ir", "6h", 0.8336, 0.6672, 0.25]], "relaxed_in": "r²SCAN", "starting_structure": "a measured one from the Crystallography Open Database"}, "values": {"formation_energy_with_its_atom_put_in_its_element_eV": 2.38, "the_same_with_no_atom_moved_eV": 2.68, "element_as": "fcc Ir (space group Fm-3m)", "change_of_net_moment_muB": 0.0}, "ground_state": {"method": "r²SCAN", "program": "dft", "energy_above_hull_meV_per_atom": 0, "magnetic_order": "none"}, "notes_on_the_results": {"notes": ["Relaxing moves the nearest atoms: 8 Ir by 0.01 Å inwards on average; 4 Mo by 0.09 Å inwards on average.", "A learned potential (PET-OMat) gave DFT its first guess, and found no other low minimum by pushing the atoms around this vacancy."]}, "run_times": {"this_property": ["The learned potential PET-OMat, relaxations of a supercell with a vacancy (47 atoms, 1 defect position): 24 s on 16 vCPUs (AMD EPYC).", "r²SCAN relaxation in a fixed cell, 2 runs (25 k-points, 4 steps): 3.3 min (48 atoms) and 4.4 min (47 atoms) on 16 vCPUs.", "r²SCAN single point, 4 runs (47 atoms): from 26 s (25 k-points) to 6.4 min (6×6×6 k-mesh) on 16 vCPUs, summing to 13 min.", "r²SCAN single point, 2 runs (8 atoms): 4 s (150 k-points) and 17 s (1,296 k-points) on 4 vCPUs (AMD EPYC).", "Together these used 5.7 vCPU-hours.", "Its runs, timed or not, include those on the perfect crystal, but not any shared ones behind its element's energy."]}}